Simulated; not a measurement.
{"formula": "C9H16ClNO5", "space_group": "P-1", "property": "band gap", "method": {"name": "HSE06, without phonons or spin–orbit coupling, but for the values that name the coupling", "program": "dft", "known_error": "In our tests on crystals of molecules or rare-gas atoms, HSE06's gap was 2 to 4.6 eV narrower than our G₀W₀'s and 3.8 narrower than one measured band gap, though 0.3 above one edge of absorption."}, "notes": ["Coordinates of k are in the reciprocal axes of the conventional cell."], "structure": {"cell": {"a": 5.259, "b": 10.826, "c": 11.111, "alpha": 113.93, "beta": 94.22, "gamma": 99.14}, "sites": [["C", "2i", 0.0083, 0.1915, 0.1918], ["C", "2i", 0.1149, 0.3278, 0.0573], ["C", "2i", 0.1454, 0.2634, 0.3362], ["C", "2i", 0.159, 0.2233, 0.0943], ["C", "2i", 0.251, 0.3569, 0.9663], ["C", "2i", 0.3468, 0.1491, 0.0379], ["C", "2i", 0.3957, 0.2195, 0.3624], ["C", "2i", 0.4349, 0.2801, 0.9099], ["C", "2i", 0.4843, 0.1766, 0.9466], ["H", "2i", 0.0315, 0.6137, 0.9007], ["H", "2i", 0.0342, 0.2642, 0.6644], ["H", "2i", 0.0331, 0.9191, 0.8343], ["H", "2i", 0.0114, 0.2401, 0.3984], ["H", "2i", 0.0459, 0.4498, 0.3553], ["H", "2i", 0.1788, 0.777, 0.8098], ["H", "2i", 0.138, 0.0514, 0.6438], ["H", "2i", 0.1975, 0.7999, 0.2876], ["H", "2i", 0.1766, 0.926, 0.5131], ["H", "2i", 0.213, 0.4374, 0.9375], ["H", "2i", 0.2535, 0.4638, 0.4844], ["H", "2i", 0.3619, 0.448, 0.3435], ["H", "2i", 0.383, 0.0673, 0.0652], ["H", "2i", 0.3709, 0.8815, 0.098], ["H", "2i", 0.4666, 0.9418, 0.6572], ["H", "2i", 0.4973, 0.3641, 0.7884], ["O", "2i", 0.0661, 0.8245, 0.3456], ["O", "2i", 0.226, 0.9738, 0.6104], ["O", "2i", 0.3649, 0.0853, 0.3171], ["O", "2i", 0.402, 0.6971, 0.5781], ["O", "2i", 0.4287, 0.698, 0.1817], ["N", "2i", 0.2046, 0.4156, 0.3823], ["Cl", "2i", 0.2666, 0.4582, 0.691]], "relaxed_in": "r²SCAN+rVV10", "starting_structure": "a measured one from the Crystallography Open Database"}, "values": {"band_gap_eV": 4.75, "gap_type": "direct", "valence_top_at": "zone-boundary point k = (0.5, −0.5, 0)", "conduction_bottom_at": "zone-boundary point k = (0.5, −0.5, 0)", "least_direct_gap_eV": 4.75, "band_gap_with_spin_orbit_eV": 4.75}, "ground_state": {"method": "r²SCAN+rVV10", "program": "dft", "energy_above_hull_meV_per_atom": 124, "band_gap_eV": 3.93, "magnetic_order": "none"}, "notes_on_the_results": {"notes": ["The conduction bands are as low at the zone-boundary point k = (0.5, −0.5, 0.5), to within 0.01 eV.", "Spin–orbit coupling doesn't change the gap in r²SCAN on this structure, and so is taken not to change HSE06's."]}, "run_times": {"this_property": ["HSE06 single point with band energies (64 atoms, 12 k-points, bands at 4 k-points): 23 s on 32 vCPUs (AMD EPYC).", "r²SCAN single point, 2 runs (64 atoms): 4 s (16 k-points) and 11 s (72 k-points) on 16 vCPUs (AMD EPYC).", "r²SCAN single point with band energies, 2 runs (64 atoms, 16 k-points): 32 s (bands at 32 k-points) and 33 s (bands at 80 k-points) on 16 vCPUs (Intel Xeon).", "r²SCAN+SOC single point with band energies (64 atoms, 16 k-points, with a search for the band edges over many further k-points): 60 s on 16 vCPUs (Intel Xeon).", "Together these used 50 vCPU-minutes.", "Of these, the runs added for a study of the band edges with spin–orbit coupling (methods run: r²SCAN, r²SCAN+SOC) used 37 vCPU-minutes.", "A calculation may also rest on runs that weren't added for it."]}}